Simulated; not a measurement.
{"formula": "Sr2Mg2GeSi", "space_group": "P4mm", "property": "relaxed structure and formation energy", "method": {"name": "r²SCAN", "program": "dft", "known_error": "On alloys and other crystals with few anions or none in our tests, it missed measured formation enthalpies by 0.05 eV per atom and volumes by 1.5% on average. Its competing phases and elements may have used any of our builds. Put on one zero, their energies agreed within 0.13 meV per atom in nine of ten, but about one magnetic run in fifty ended in another state."}, "notes": ["A learned potential took the relaxation's first steps, and DFT finished it. No distortion of lower symmetry was looked for, except any that an order of spins or orbitals brings, so the crystal may be unstable against one.", "The hull is built from a list of measured and predicted phases of these elements, in the same method. Most of those were relaxed by a learned potential and then loosely by DFT, which in a few left the potential's cell as it was.", "A label such as Sr1 counts that element's sites, in the structure's order.", "Our list of phases has no other structure of this formula, so none was compared."], "caution": "Some of these results are doubtful; see the notes after them.", "values": {"formation_energy_eV_per_atom": -0.559, "energy_above_hull_meV_per_atom": 0, "cohesive_energy_eV_per_atom": 3.15, "band_gap_eV": 0.0, "states_at_fermi_level_per_eV_per_atom": 0.03, "unenhanced_sommerfeld_coefficient_mJ_per_K2_per_mol_of_atoms": 0.06, "density_g_per_cm3": 3.46, "volume_Å3_per_atom": 25.99, "magnetic_order": "none", "dimensions_of_bonding": 3, "is_polar": true, "nearest_neighbours_Å": {"Mg–Si": 2.8, "Mg–Ge": 2.82, "Sr–Ge": 3.32}, "neighbours": {"Sr1": "1 Ge at 3.32 Å, 4 Si at 3.35 Å, 4 Mg at 3.43 Å and 4 Sr at 4.02 Å", "Sr2": "4 Ge at 3.34 Å, 1 Si at 3.34 Å, 4 Mg at 3.44 Å and 4 Sr at 4.02 Å", "Mg": "2 Si at 2.80 Å, 2 Ge at 2.82 Å, 4 Mg at 3.21 Å and 4 Sr (2 at 3.43 and 2 at 3.44 Å)", "Ge": "4 Mg at 2.82 Å and 5 Sr (1 at 3.32 and 4 at 3.34 Å)", "Si": "4 Mg at 2.80 Å and 5 Sr (1 at 3.34 and 4 at 3.35 Å)"}, "lowest_mixture_of_other_formulas": [{"formula": "SrMgGe", "space_group": "P4/nmm", "share_of_atoms": 0.5, "formation_energy_eV_per_atom": -0.64, "structure_is_by_analogy": true}, {"formula": "SrMgSi", "space_group": "P4/nmm", "share_of_atoms": 0.5, "formation_energy_eV_per_atom": -0.477, "structure_is_by_analogy": true}], "energy_above_that_mixture_meV_per_atom": 0}, "structure": {"cell": {"a": 4.544, "c": 7.551}, "sites": [["Sr", "1a", 0, 0, 0], ["Sr", "1b", 0.5, 0.5, 0.3191], ["Mg", "2c", 0.5, 0, 0.6604], ["Ge", "1a", 0, 0, 0.4402], ["Si", "1b", 0.5, 0.5, 0.8763]], "relaxed_in": "r²SCAN", "before_relaxation": {"source": "a calculated one from the Open Quantum Materials Database", "space_group": "P4mm", "cell": {"a": 4.545, "c": 7.592}, "sites": [["Sr", "1a", 0, 0, 0], ["Sr", "1b", 0.5, 0.5, 0.3196], ["Mg", "2c", 0.5, 0, 0.6611], ["Ge", "1a", 0, 0, 0.4387], ["Si", "1b", 0.5, 0.5, 0.8803]]}}, "notes_on_the_results": {"notes": ["The states at the Fermi level are averaged over about 0.1 eV. Its bands overlap so little that this average may be what gives it most of them, so they and the Sommerfeld coefficient are only rough.", "The formation energy is relative to fcc Sr (ferromagnetic in r²SCAN, unlike the real metal; the moments lower that metal by about 8 meV per Sr atom), hcp Mg, diamond Ge and diamond Si.", "The relaxed crystal is itself among the listed phases, one from OQMD.", "No moments survive from a start with parallel spins.", "It has no gap, as the valence and conduction bands overlap, by at least 0.09 eV.", "Its bands, in r²SCAN, touch or overlap only slightly, and that functional can close a real gap."]}, "run_times": {"relaxation_and_ground_state": ["The learned potential PET-MAD, first guess at the structure, which DFT may not use (6 atoms): 12 s on 4 vCPUs (AMD EPYC).", "r²SCAN single point, 4 runs (6 atoms): from 10 s (75 k-points, spin-polarised) to 31 s (576 k-points) on 4 vCPUs (Intel Xeon), summing to 64 s.", "r²SCAN relaxation (6 atoms, 256 k-points, 5 steps): 21 s on 4 vCPUs (Intel Xeon).", "r²SCAN single point with band energies, 2 runs (6 atoms, 294 k-points): 23 s (bands at 21 k-points) and 35 s (bands at 129 k-points) on 4 vCPUs (Intel Xeon).", "r²SCAN single point with band energies (6 atoms, 294 k-points, bands at 458 k-points): 14 s on 16 vCPUs (Intel Xeon).", "Together these used 14 vCPU-minutes."]}}